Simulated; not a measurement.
{"series": "Ions by the loss of SMe from Si(SMe)X2, in the gas", "what_changes": "the ligand X", "about": "These values are gathered from the members' own records, and the series may have further members that aren't given here. A pair of members is compared in the methods that have both. The methods disagree on it if two put it in opposite orders, each by more than any stated margin, and it's otherwise too close to tell if one is within that margin. Signs are counted likewise. A percentage is null where the mean size is within the margin. Agreement between methods doesn't show that they're right.", "quantities": [{"quantity": "the threshold at 0 K of dissociative attachment, with the electron on what is lost, in eV", "methods_and_checks": ["A threshold is the least energy that an electron has to bring for the parts at rest, with no barrier or resonance calculated, and a negative one means that the step gives out energy. Single points in PySCF, in a triple-zeta basis with diffuse functions (quadruple zeta for CCSD(T)), on ωB97X-D3(BJ) structures, with a shared spin–orbit shift and, unless the value is vertical, zero-point energy. A member may never have been made. Each ion has the lowest form that any start reached. Other isomers weren't searched for, and may lie lower. Thresholds of attachment aren't checked against measurements."], "members": [{"member": "e⁻ + SiH2(SMe) → SiH2 + SMe⁻ (X = H)", "ωB97M-V": 0.81, "PBE0-D3(BJ)": 1.22, "r²SCAN-D4": 1.31, "B2GP-PLYP-D3(BJ)": 1.04, "CCSD(T)": 0.88}, {"member": "e⁻ + SiMe2(SMe) → SiMe2 + SMe⁻ (X = Me)", "ωB97M-V": 0.76, "PBE0-D3(BJ)": 1.18, "r²SCAN-D4": 1.23, "B2GP-PLYP-D3(BJ)": 1.01, "CCSD(T)": 0.86}, {"member": "e⁻ + SiF2(SMe) → SiF2 + SMe⁻ (X = F)", "ωB97M-V": -0.34, "PBE0-D3(BJ)": 0.11, "r²SCAN-D4": 0.21, "B2GP-PLYP-D3(BJ)": -0.07, "CCSD(T)": -0.21}, {"member": "e⁻ + SiCl2(SMe) → SiCl2 + SMe⁻ (X = Cl)", "ωB97M-V": -0.04, "PBE0-D3(BJ)": 0.38, "r²SCAN-D4": 0.44, "B2GP-PLYP-D3(BJ)": 0.23, "CCSD(T)": 0.08}], "agreement": {"margin": 0.05, "all methods": {"on_each_member's_sign": {"agree": 2, "disagree": 1, "too_close_to_tell": 1}, "on_each_pair's_order": {"agree": 5, "disagree": 0, "too_close_to_tell": 1}}, "PBE0-D3(BJ) against ωB97M-V": {"on_each_member's_sign": {"agree": 2, "disagree": 1, "too_close_to_tell": 1}, "on_each_pair's_order": {"agree": 5, "disagree": 0, "too_close_to_tell": 1}, "mean_difference": 0.425, "mean_absolute_difference_as_percent_of_the_mean_size": 87.2, "mean_absolute_difference_in_changes_between_members_as_percent_of_their_mean_size": 2.8}, "r²SCAN-D4 against ωB97M-V": {"on_each_member's_sign": {"agree": 2, "disagree": 1, "too_close_to_tell": 1}, "on_each_pair's_order": {"agree": 5, "disagree": 0, "too_close_to_tell": 1}, "mean_difference": 0.5, "mean_absolute_difference_as_percent_of_the_mean_size": 102.6, "mean_absolute_difference_in_changes_between_members_as_percent_of_their_mean_size": 6.1}, "B2GP-PLYP-D3(BJ) against ωB97M-V": {"on_each_member's_sign": {"agree": 3, "disagree": 0, "too_close_to_tell": 1}, "on_each_pair's_order": {"agree": 5, "disagree": 0, "too_close_to_tell": 1}, "mean_difference": 0.255, "mean_absolute_difference_as_percent_of_the_mean_size": 52.3, "mean_absolute_difference_in_changes_between_members_as_percent_of_their_mean_size": 3.3}, "CCSD(T) against ωB97M-V": {"on_each_member's_sign": {"agree": 3, "disagree": 0, "too_close_to_tell": 1}, "on_each_pair's_order": {"agree": 5, "disagree": 0, "too_close_to_tell": 1}, "mean_difference": 0.105, "mean_absolute_difference_as_percent_of_the_mean_size": 21.5, "mean_absolute_difference_in_changes_between_members_as_percent_of_their_mean_size": 4.7}}}, {"quantity": "the threshold at 0 K of dissociative ionisation, in eV", "methods_and_checks": ["A threshold is the least energy that an electron has to bring for the parts at rest, with no barrier or resonance calculated, and a negative one means that the step gives out energy. Single points in PySCF, in a triple-zeta basis with diffuse functions (quadruple zeta for CCSD(T)), on ωB97X-D3(BJ) structures, with a shared spin–orbit shift and, unless the value is vertical, zero-point energy. A member may never have been made. Each ion has the lowest form that any start reached. Other isomers weren't searched for, and may lie lower. The check that follows covers only the members that are marked as within it. On 16 measured thresholds of dissociative ionisation (of halomethanes, three hydrides and three carbonyls), ωB97M-V is off by a mean of 0.25 eV (2.1%), which passes the limit of 3% that was set beforehand, as do its trends."], "members": [{"member": "e⁻ + SiH2(SMe) → SiH2⁺ + SMe + 2 e⁻ (X = H)", "ωB97M-V": 11.65, "PBE0-D3(BJ)": 11.85, "r²SCAN-D4": 11.88, "B2GP-PLYP-D3(BJ)": 11.66, "CCSD(T)": 11.79}, {"member": "e⁻ + SiMe2(SMe) → SiMe2⁺ + SMe + 2 e⁻ (X = Me)", "ωB97M-V": 10.3, "PBE0-D3(BJ)": 10.43, "r²SCAN-D4": 10.41, "B2GP-PLYP-D3(BJ)": 10.37, "CCSD(T)": 10.51}, {"member": "e⁻ + SiF2(SMe) → SiF2⁺ + SMe + 2 e⁻ (X = F)", "ωB97M-V": 12.24, "PBE0-D3(BJ)": 12.41, "r²SCAN-D4": 12.35, "B2GP-PLYP-D3(BJ)": 12.29, "CCSD(T)": 12.36}, {"member": "e⁻ + SiCl2(SMe) → SiCl2⁺ + SMe + 2 e⁻ (X = Cl)", "ωB97M-V": 11.39, "PBE0-D3(BJ)": 11.54, "r²SCAN-D4": 11.47, "B2GP-PLYP-D3(BJ)": 11.45, "CCSD(T)": 11.51}], "agreement": {"margin": 0.05, "all methods": {"on_each_member's_sign": {"agree": 4, "disagree": 0}, "on_each_pair's_order": {"agree": 6, "disagree": 0}}, "PBE0-D3(BJ) against ωB97M-V": {"on_each_member's_sign": {"agree": 4, "disagree": 0}, "on_each_pair's_order": {"agree": 6, "disagree": 0}, "mean_difference": 0.162, "mean_absolute_difference_as_percent_of_the_mean_size": 1.4, "mean_absolute_difference_in_changes_between_members_as_percent_of_their_mean_size": 3.8}, "r²SCAN-D4 against ωB97M-V": {"on_each_member's_sign": {"agree": 4, "disagree": 0}, "on_each_pair's_order": {"agree": 6, "disagree": 0}, "mean_difference": 0.132, "mean_absolute_difference_as_percent_of_the_mean_size": 1.2, "mean_absolute_difference_in_changes_between_members_as_percent_of_their_mean_size": 7.4}, "B2GP-PLYP-D3(BJ) against ωB97M-V": {"on_each_member's_sign": {"agree": 4, "disagree": 0}, "on_each_pair's_order": {"agree": 6, "disagree": 0}, "mean_difference": 0.0475, "mean_absolute_difference_as_percent_of_the_mean_size": 0.4, "mean_absolute_difference_in_changes_between_members_as_percent_of_their_mean_size": 3.1}, "CCSD(T) against ωB97M-V": {"on_each_member's_sign": {"agree": 4, "disagree": 0}, "on_each_pair's_order": {"agree": 6, "disagree": 0}, "mean_difference": 0.147, "mean_absolute_difference_as_percent_of_the_mean_size": 1.3, "mean_absolute_difference_in_changes_between_members_as_percent_of_their_mean_size": 4.8}}}, {"quantity": "the threshold at 0 K of dissociative attachment, with the electron on what remains, in eV", "methods_and_checks": ["A threshold is the least energy that an electron has to bring for the parts at rest, with no barrier or resonance calculated, and a negative one means that the step gives out energy. Single points in PySCF, in a triple-zeta basis with diffuse functions (quadruple zeta for CCSD(T)), on ωB97X-D3(BJ) structures, with a shared spin–orbit shift and, unless the value is vertical, zero-point energy. A member may never have been made. Each ion has the lowest form that any start reached. Other isomers weren't searched for, and may lie lower. Thresholds of attachment aren't checked against measurements."], "members": [{"member": "e⁻ + SiH2(SMe) → SiH2⁻ + SMe (X = H)", "ωB97M-V": 1.63, "PBE0-D3(BJ)": 1.67, "r²SCAN-D4": 1.63, "B2GP-PLYP-D3(BJ)": 1.74, "CCSD(T)": 1.62}, {"member": "e⁻ + SiMe2(SMe) → SiMe2⁻ + SMe (X = Me)", "ωB97M-V": 2.24, "PBE0-D3(BJ)": 2.32, "r²SCAN-D4": 2.27, "B2GP-PLYP-D3(BJ)": 2.32, "CCSD(T)": 2.22}, {"member": "e⁻ + SiF2(SMe) → SiF2⁻ + SMe (X = F)", "ωB97M-V": 1.25, "PBE0-D3(BJ)": 1.35, "r²SCAN-D4": 1.41, "B2GP-PLYP-D3(BJ)": 1.38, "CCSD(T)": 1.35}, {"member": "e⁻ + SiCl2(SMe) → SiCl2⁻ + SMe (X = Cl)", "ωB97M-V": 0.69, "PBE0-D3(BJ)": 0.78, "r²SCAN-D4": 0.8, "B2GP-PLYP-D3(BJ)": 0.79, "CCSD(T)": 0.72}], "agreement": {"margin": 0.05, "all methods": {"on_each_member's_sign": {"agree": 4, "disagree": 0}, "on_each_pair's_order": {"agree": 6, "disagree": 0}}, "PBE0-D3(BJ) against ωB97M-V": {"on_each_member's_sign": {"agree": 4, "disagree": 0}, "on_each_pair's_order": {"agree": 6, "disagree": 0}, "mean_difference": 0.0775, "mean_absolute_difference_as_percent_of_the_mean_size": 5.3, "mean_absolute_difference_in_changes_between_members_as_percent_of_their_mean_size": 3.8}, "r²SCAN-D4 against ωB97M-V": {"on_each_member's_sign": {"agree": 4, "disagree": 0}, "on_each_pair's_order": {"agree": 6, "disagree": 0}, "mean_difference": 0.075, "mean_absolute_difference_as_percent_of_the_mean_size": 5.2, "mean_absolute_difference_in_changes_between_members_as_percent_of_their_mean_size": 11.1}, "B2GP-PLYP-D3(BJ) against ωB97M-V": {"on_each_member's_sign": {"agree": 4, "disagree": 0}, "on_each_pair's_order": {"agree": 6, "disagree": 0}, "mean_difference": 0.105, "mean_absolute_difference_as_percent_of_the_mean_size": 7.2, "mean_absolute_difference_in_changes_between_members_as_percent_of_their_mean_size": 3.2}, "CCSD(T) against ωB97M-V": {"on_each_member's_sign": {"agree": 4, "disagree": 0}, "on_each_pair's_order": {"agree": 6, "disagree": 0}, "mean_difference": 0.025, "mean_absolute_difference_as_percent_of_the_mean_size": 2.8, "mean_absolute_difference_in_changes_between_members_as_percent_of_their_mean_size": 8.0}}}]}